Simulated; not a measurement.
{"formula": "Mg2HgZnSe4", "space_group": "I-42m", "property": "electronic permittivity and Born charges", "method": {"name": "HSE06 perturbation theory, with the ions held, on the structure from r²SCAN+rVV10", "program": "dft", "known_error": "In our tests of HSE06 on 19 crystals without moments, the electronic permittivity was typically 2% from the measured one, and at worst 35% too low."}, "notes": ["The indices and the reflectance, at normal incidence, hold well below the gap and above the vibrations, and the polarisability is by Clausius and Mossotti's relation. A single permittivity is a mean over directions, and the single index and the reflectance follow from the mean electronic permittivity. The principal indices are listed lowest first, and the birefringence is their spread.", "Tensors have x along a and y in the plane of a and b, and a Born tensor is that of the atom at its site's listed position, with a row for each direction of the field.", "The structure's stability wasn't tested in HSE06.", "The values leave out spin–orbit coupling.", "The remaining notes are on the crystal's structure and ground state.", "The gap in r²SCAN+rVV10 is typically 20 to 30% too narrow, by our tests.", "With spin–orbit coupling a gap in r²SCAN+rVV10 is usually too narrow, so it needn't be nearer the real one than the gap without."], "structure": {"cell": {"a": 5.936, "c": 11.681}, "sites": [["Mg", "4d", 0, 0.5, 0.25], ["Hg", "2a", 0, 0, 0], ["Zn", "2b", 0, 0, 0.5], ["Se", "8i", 0.2338, 0.2338, 0.3747]], "relaxed_in": "r²SCAN+rVV10", "starting_structure": "a calculated one from the Alexandria database"}, "values": {"electronic_permittivity": 5.66, "refractive_index": 2.38, "principal_refractive_indices": [2.33, 2.402, 2.402], "birefringence": 0.072, "reflectance_below_the_gap": 0.166, "electronic_polarisability_Å3_per_formula_unit": 29.9, "electronic_permittivity_tensor": [[5.77, 0, 0], [0, 5.77, 0], [0, 0, 5.43]], "born_charges_e": [{"site": "Mg", "mean": 1.89, "tensor": [[1.77, -0.2, 0], [0.2, 1.77, 0], [0, 0, 2.13]]}, {"site": "Hg", "mean": 2.52, "tensor": [[2.67, 0, 0], [0, 2.67, 0], [0, 0, 2.23]]}, {"site": "Zn", "mean": 2.11, "tensor": [[2.25, 0, 0], [0, 2.25, 0], [0, 0, 1.83]]}, {"site": "Se", "mean": -2.1, "tensor": [[-2.12, -0.27, -0.01], [-0.27, -2.12, -0.01], [-0.01, -0.01, -2.08]]}]}, "ground_state": {"method": "r²SCAN+rVV10", "program": "dft", "energy_above_hull_meV_per_atom": 29, "magnetic_order": "none"}, "run_times": {"this_property": ["HSE06 single point (8 atoms, 3×3×3 k-mesh): 18 s on 16 vCPUs (AMD EPYC).", "HSE06 DFPT permittivity and Born charges with their ground state (8 atoms, 3×3×3 k-mesh, 4×4×4 k-mesh for the field's response in a reduced basis, 2×2×2 k-mesh for the exact exchange in that response): 5.5 min on 32 vCPUs (Intel Xeon).", "Together these used 3.0 vCPU-hours."]}}